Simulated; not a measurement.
{"formula": "AlP3N3HBr4Cl6", "space_group": "P-1", "property": "orbital make-up of the electronic states", "method": {"name": "r²SCAN+rVV10, with Löwdin's projections of the states", "program": "our DFT code", "known_error": "In our tests on 61 crystals, our DFT code and VASP agreed within 0.05 eV on a centre and 1 point on a share nine times in ten, but another choice of orbitals often changes a share by 10 to 60% of itself, and typically moves a centre by 0.1 eV, or by 0.3 for an early metal's d and 0.7 for a metal's p."}, "notes": ["Our DFT code projects the states on free atoms' orbitals, made orthogonal by Löwdin's method, and our own script averages over energy, so counts and shares are approximate.", "A shell's centre is the mean energy of the middle 80% of its filled states, over all its element's atoms, and its marks are the means around their 10% and 90% points. Its count includes its share of the bonds, so a formally empty shell has one too.", "What a shell has below the lowest energy that is counted, as in the 2s bands of N, O and F, is left out, so its count can be short.", "Energies are from the valence-band top, and states are counted down to −12 eV. A shell may have gaps between its marks, so its centre is a mean and needn't be a level. Weight in a distant band can pull a mark far out, and the centre too.", "The shares of the highest filled and the lowest empty state are means over any states that are degenerate with them. Those within 0.3 eV can differ, since a flatter band nearby can outweigh that state.", "These states are calculated without spin–orbit coupling, which would split Br 4p.", "The remaining notes are on the crystal's structure and ground state.", "In a crystal of molecules, the gap in r²SCAN+rVV10 was typically 35 to 45% narrower than by G₀W₀ in our tests."], "caution": "Some of these results are doubtful; see the notes after them.", "structure": {"cell": {"a": 7.617, "b": 9.842, "c": 12.335, "alpha": 84.59, "beta": 85.08, "gamma": 73.24}, "sites": [["Al", "2i", 0.1982, 0.2483, 0.1743], ["P", "2i", 0.1395, 0.2451, 0.6849], ["P", "2i", 0.4044, 0.3533, 0.7846], ["P", "2i", 0.4832, 0.2356, 0.582], ["N", "2i", 0.1998, 0.3255, 0.7821], ["N", "2i", 0.3031, 0.1845, 0.6023], ["N", "2i", 0.4804, 0.6753, 0.3259], ["H", "2i", 0.0967, 0.3744, 0.8377], ["Br", "2i", 0.029, 0.2573, 0.3394], ["Br", "2i", 0.0733, 0.1482, 0.05], ["Br", "2i", 0.1875, 0.4795, 0.1039], ["Br", "2i", 0.5013, 0.123, 0.1952], ["Cl", "2i", 0.0346, 0.0965, 0.7564], ["Cl", "2i", 0.07, 0.6148, 0.3844], ["Cl", "2i", 0.3039, 0.9324, 0.44], ["Cl", "2i", 0.3556, 0.5512, 0.8214], ["Cl", "2i", 0.5315, 0.2359, 0.9091], ["Cl", "2i", 0.5227, 0.6495, 0.5603]], "relaxed_in": "r²SCAN+rVV10", "starting_structure": "a calculated one from the Materials Cloud three-dimensional crystals database, as copied in the data set Massive Atomic Diversity"}, "values": {"filled_shells": {"Al 3p": {"electrons_per_atom": 1.0, "centre_eV": -2.05, "lower_mark_eV": -3.0, "upper_mark_eV": -1.4}, "P 3p": {"electrons_per_atom": 1.5, "centre_eV": -6.84, "lower_mark_eV": -9.3, "upper_mark_eV": -4.2}, "N 2p": {"electrons_per_atom": 4.3, "centre_eV": -4.47, "lower_mark_eV": -9.9, "upper_mark_eV": -1.4}, "H 1s": {"electrons_per_atom": 0.4, "centre_eV": -8.13, "lower_mark_eV": -9.8, "upper_mark_eV": -3.6}, "Br 4p": {"electrons_per_atom": 5.5, "centre_eV": -0.93, "lower_mark_eV": -2.9, "upper_mark_eV": -0.1}, "Cl 3p": {"electrons_per_atom": 5.1, "centre_eV": -3.46, "lower_mark_eV": -6.6, "upper_mark_eV": -1.8}}, "shares_within_0.3_eV_of_the_valence_band_top_percent": {"Br 4p": 97, "Cl 3p": 2, "N 2p": 1, "the rest": 1}, "shares_within_0.3_eV_of_the_conduction_band_bottom_percent": {"Cl 3p": 42, "P 3p": 14, "N 2p": 1, "Br 4p": 1, "the rest": 42}, "shares_of_the_highest_filled_state_percent": {"Br 4p": 98, "Cl 3p": 1}, "shares_of_the_lowest_empty_state_percent": {"Cl 3p": 42, "P 3p": 15, "N 2p": 1, "H 1s": 1, "the rest": 41}}, "ground_state": {"method": "r²SCAN+rVV10", "program": "our DFT code", "energy_above_hull_meV_per_atom": 13, "magnetic_order": "none"}, "notes_on_the_results": {"notes": ["The rest of the states lies in shells that aren't named, such as most elements' outer s, or in no orbital, as between the atoms. At the conduction-band bottom it is so large that the named shells are a poor description.", "The remaining notes are on the crystal's structure and ground state.", "The crystal's relaxation moved far from the starting structure."]}, "run_times": {"this_property": ["Our DFT code, r²SCAN+rVV10 single point with density of states (36 atoms, 36 k-points, 240-point k-mesh for the density of states): 6.5 min on 16 vCPUs (Intel Xeon)."]}}